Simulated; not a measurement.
{"series": "Groups on a site of S, in monolayer WSSe", "what_changes": "what is put in", "about": "These values are gathered from the members' own records, and the series may have further members that aren't given here. A pair of members is compared in the methods that have both. The methods disagree on it if two put it in opposite orders, each by more than any stated margin, and it's otherwise too close to tell if one is within that margin. Signs are counted likewise. A percentage is null where the mean size is within the margin. Agreement between methods doesn't show that they're right.", "quantities": [{"quantity": "the neutral defect's formation energy, with every element from its own phase, in eV", "methods_and_checks": ["Plane-wave DFT, of single defects or pairs in free-standing monolayers, in cells of 72 to 252 sites at Γ, with no spin–orbit coupling. Each charge's lowest shape and spin was searched for, and charged cells are corrected to a lone defect. HSE06, r²SCAN+rVV10 and rev-vdW-DF2 are relaxed on their own lattices. The screened hybrid, whose exact exchange follows the sheet's screening, is a single point on HSE06's structure. X_Y is X on a site of Y, v a vacancy, ad an adatom and i an interstitial. The levels missed their lab check, by about 15% of the gap against 12 that were measured on substrates, and ordered those no better than chance. HSE06's type of doping was right in 24 of 26 cases. No formation energy was checked against a measurement."], "members": [{"member": "CH_S", "note": "In rev-vdW-DF2 a carrier spreads over the cell, unlike in HSE06.", "HSE06": 2.82, "r²SCAN+rVV10": 2.69, "rev-vdW-DF2": 2.61}, {"member": "NH_S", "HSE06": 0.33, "r²SCAN+rVV10": 0.12, "rev-vdW-DF2": 0.17}, {"member": "OH_S", "note": "In rev-vdW-DF2 a carrier spreads over the cell, unlike in HSE06. At the charge 0, r²SCAN+rVV10 has another shape or spin than HSE06, and rev-vdW-DF2 starts from that.", "HSE06": 0.39, "r²SCAN+rVV10": 0.08, "rev-vdW-DF2": 0.15}, {"member": "O₂_S", "HSE06": -1.1, "r²SCAN+rVV10": -1.65, "rev-vdW-DF2": -1.69}], "agreement": {"margin": 0.1, "all methods": {"on_each_member's_sign": {"agree": 3, "disagree": 0, "too_close_to_tell": 1}, "on_each_pair's_order": {"agree": 5, "disagree": 0, "too_close_to_tell": 1}}, "r²SCAN+rVV10 against HSE06": {"on_each_member's_sign": {"agree": 3, "disagree": 0, "too_close_to_tell": 1}, "on_each_pair's_order": {"agree": 5, "disagree": 0, "too_close_to_tell": 1}, "mean_difference": -0.3, "mean_absolute_difference_as_percent_of_the_mean_size": 25.9, "mean_absolute_difference_in_changes_between_members_as_percent_of_their_mean_size": 11.5}, "rev-vdW-DF2 against HSE06": {"on_each_member's_sign": {"agree": 4, "disagree": 0}, "on_each_pair's_order": {"agree": 5, "disagree": 0, "too_close_to_tell": 1}, "mean_difference": -0.3, "mean_absolute_difference_as_percent_of_the_mean_size": 25.9, "mean_absolute_difference_in_changes_between_members_as_percent_of_their_mean_size": 11.2}}}, {"quantity": "the (+1/0) level, in eV above the middle of each method's own gap", "methods_and_checks": ["Plane-wave DFT, of single defects or pairs in free-standing monolayers, in cells of 72 to 252 sites at Γ, with no spin–orbit coupling. Each charge's lowest shape and spin was searched for, and charged cells are corrected to a lone defect. HSE06, r²SCAN+rVV10 and rev-vdW-DF2 are relaxed on their own lattices. The screened hybrid, whose exact exchange follows the sheet's screening, is a single point on HSE06's structure. X_Y is X on a site of Y, v a vacancy, ad an adatom and i an interstitial. The levels missed their lab check, by about 15% of the gap against 12 that were measured on substrates, and ordered those no better than chance. HSE06's type of doping was right in 24 of 26 cases. No formation energy was checked against a measurement."], "members": [{"member": "CH_S", "note": "HSE06's gap is 2.24 eV.", "HSE06": -1.36, "screened hybrid": -1.31}, {"member": "NH_S", "note": "No such level was found in or near the gap."}, {"member": "OH_S", "note": "HSE06's gap is 2.24 eV. In rev-vdW-DF2 a carrier spreads over the cell, unlike in HSE06. At the charge 0, r²SCAN+rVV10 has another shape or spin than HSE06, and rev-vdW-DF2 starts from that.", "HSE06": 0.46, "screened hybrid": 0.48, "r²SCAN+rVV10": 0.43, "rev-vdW-DF2": 0.39}, {"member": "O₂_S", "note": "No such level was found in or near the gap."}], "agreement": {"margin": 0.1, "all methods": {"on_each_member's_sign": {"agree": 2, "disagree": 0}, "on_each_pair's_order": {"agree": 1, "disagree": 0}}, "screened hybrid against HSE06": {"on_each_member's_sign": {"agree": 2, "disagree": 0}, "on_each_pair's_order": {"agree": 1, "disagree": 0}, "mean_difference": 0.035, "mean_absolute_difference_as_percent_of_the_mean_size": 3.8, "mean_absolute_difference_in_changes_between_members_as_percent_of_their_mean_size": 1.6}}}, {"quantity": "the (0/-1) level, in eV above the middle of each method's own gap", "methods_and_checks": ["Plane-wave DFT, of single defects or pairs in free-standing monolayers, in cells of 72 to 252 sites at Γ, with no spin–orbit coupling. Each charge's lowest shape and spin was searched for, and charged cells are corrected to a lone defect. HSE06, r²SCAN+rVV10 and rev-vdW-DF2 are relaxed on their own lattices. The screened hybrid, whose exact exchange follows the sheet's screening, is a single point on HSE06's structure. X_Y is X on a site of Y, v a vacancy, ad an adatom and i an interstitial. The levels missed their lab check, by about 15% of the gap against 12 that were measured on substrates, and ordered those no better than chance. HSE06's type of doping was right in 24 of 26 cases. No formation energy was checked against a measurement."], "members": [{"member": "CH_S", "note": "HSE06's gap is 2.24 eV. In rev-vdW-DF2 and r²SCAN+rVV10 with spin–orbit coupling a carrier spreads over the cell, unlike in HSE06.", "HSE06": -0.54, "screened hybrid": -0.5, "r²SCAN+rVV10": -0.43, "rev-vdW-DF2": -0.41}, {"member": "NH_S", "note": "No such level was found in or near the gap."}, {"member": "OH_S", "note": "HSE06's gap is 2.24 eV. In rev-vdW-DF2 a carrier spreads over the cell, unlike in HSE06. At the charge 0, r²SCAN+rVV10 has another shape or spin than HSE06, and rev-vdW-DF2 starts from that.", "HSE06": 1.2, "screened hybrid": 1.19, "r²SCAN+rVV10": 1.16, "rev-vdW-DF2": 0.93}, {"member": "O₂_S", "note": "No such level was found in or near the gap."}], "agreement": {"margin": 0.1, "all methods": {"on_each_member's_sign": {"agree": 2, "disagree": 0}, "on_each_pair's_order": {"agree": 1, "disagree": 0}}, "screened hybrid against HSE06": {"on_each_member's_sign": {"agree": 2, "disagree": 0}, "on_each_pair's_order": {"agree": 1, "disagree": 0}, "mean_difference": 0.015, "mean_absolute_difference_as_percent_of_the_mean_size": 2.9, "mean_absolute_difference_in_changes_between_members_as_percent_of_their_mean_size": 2.9}, "r²SCAN+rVV10 against HSE06": {"on_each_member's_sign": {"agree": 2, "disagree": 0}, "on_each_pair's_order": {"agree": 1, "disagree": 0}, "mean_difference": 0.035, "mean_absolute_difference_as_percent_of_the_mean_size": 8.6, "mean_absolute_difference_in_changes_between_members_as_percent_of_their_mean_size": 8.6}, "rev-vdW-DF2 against HSE06": {"on_each_member's_sign": {"agree": 2, "disagree": 0}, "on_each_pair's_order": {"agree": 1, "disagree": 0}, "mean_difference": -0.07, "mean_absolute_difference_as_percent_of_the_mean_size": 23.0, "mean_absolute_difference_in_changes_between_members_as_percent_of_their_mean_size": 23.0}}}]}